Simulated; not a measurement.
{"formula": "SrMgB2O5", "space_group": "P2_1/c", "property": "surface energy and band edges", "of": {"face": "(0 0 1)", "termination": "O, with Sr at 0.47 Å beneath it as cut"}, "method": {"name": "r²SCAN on a slab, with HSE06 for the band edges that are marked so", "program": "dft", "known_error": "In our tests on ten faces, ionisation energies were on average 0.4 eV off in HSE06 and 0.8 in r²SCAN, and up to 1.1 and 1.7 too low (MgO), and seven faces' affinities 0.3 and 0.4 eV off on average, and up to 0.9 and 1.2; the surface energy is untested."}, "notes": ["The band edges are the crystal's own, and leave out the face's states in the gap.", "The cut breaks 17.4 Sr–O (2.54 to 2.78 Å) and 5.8 Mg–O (2.03 Å) bonds per nm², for the two new faces together.", "The slab is bare and stoichiometric. A learned potential (PET-OMat) chose its cut and starting positions, from which r²SCAN relaxed it, with its middle held. A reconstruction may have been missed.", "The remaining notes are on the crystal's structure and ground state.", "The gap in r²SCAN is typically 20 to 30% too narrow, by our tests."], "caution": "Some of these results are doubtful; see the notes after them.", "values": {"surface_energy_J_per_m2": 1.03, "ionisation_energy_eV": 6.18, "electron_affinity_eV": 0.66, "ionisation_energy_hse06_eV": 7.0, "electron_affinity_hse06_eV": 0.38, "gap_at_face_eV": 4.56, "filled_surface_states_above_valence_top_eV": 0.54, "empty_surface_states_below_conduction_bottom_eV": 0.42, "tensile_surface_stress_averaged_over_directions_N_per_m": 1.4, "outer_atoms_move_out_from_slab_middle_A": {"O": -0.02}}, "structure": {"cell": {"a": 6.466, "b": 5.333, "c": 12.036, "beta": 102.59}, "sites": [["Sr", "4e", 0.1852, 0.1097, 0.1905], ["Mg", "4e", 0.347, 0.5857, 0.3945], ["B", "4e", 0.183, 0.0904, 0.4325], ["B", "4e", 0.3558, 0.6334, 0.1172], ["O", "4e", 0.1281, 0.1817, 0.8845], ["O", "4e", 0.1514, 0.6226, 0.8699], ["O", "4e", 0.2849, 0.082, 0.5493], ["O", "4e", 0.3774, 0.6036, 0.2303], ["O", "4e", 0.3978, 0.6493, 0.5666]], "relaxed_in": "r²SCAN", "starting_structure": "a calculated one from the Materials Project", "slab": {"atoms": 72, "thickness_A": 23.5, "surface_cell": {"a": 5.33, "b": 6.47, "gamma": 90.0}}}, "ground_state": {"method": "r²SCAN", "program": "dft", "energy_above_hull_meV_per_atom": 0, "magnetic_order": "none"}, "notes_on_the_results": {"notes": ["The lowest of the face's empty states lies only 1.08 eV under the vacuum level, and so may reach well outside the face."]}, "run_times": {"this_property": ["The learned potential PET-OMat, first guess at the structure, which DFT may not use (36 atoms): 12 s on 4 vCPUs (Intel Xeon).", "The learned potential PET-OMat, screening and relaxations of candidate slabs, 4 runs: from 3.0 min (at most 128 atoms, 1 face) to 16 min (at most 128 atoms, 12 faces) on 16 vCPUs (AMD EPYC), summing to 32 min.", "r²SCAN relaxation in a fixed cell, 10 runs (cell with vacuum): from 18 s (36 atoms, 12 k-points, 6 steps) to 78 s (108 atoms, 8 k-points, 7 steps) on 16 vCPUs (AMD EPYC), summing to 8.1 min.", "r²SCAN single point, 13 runs: from 9 s (36 atoms, 48 k-points) to 48 s (108 atoms, 8 k-points, cell with vacuum) on 16 vCPUs (AMD EPYC), summing to 5.8 min.", "r²SCAN single point, 5 runs: from 16 s (36 atoms, 32 k-points) to 25 s (72 atoms, 3 k-points, cell with vacuum) on 4 vCPUs (AMD EPYC), summing to 1.8 min.", "r²SCAN single point with band energies, 5 runs (cell with vacuum): from 62 s (72 atoms, 16 k-points, bands at 22 k-points) to 2.0 min (108 atoms, 8 k-points, bands at 18 k-points) on 16 vCPUs (AMD EPYC), summing to 7.3 min.", "r²SCAN single point with band energies, 2 runs (36 atoms, bands at 1 k-point): 13 s (12 k-points) and 19 s (18 k-points) on 4 vCPUs (Intel Xeon).", "HSE06 single point with band energies (36 atoms, 12 k-points, bands at 2 k-points): 29 s on 16 vCPUs (AMD EPYC).", "HSE06 single point, 5 runs (cell with vacuum): from 38 s (36 atoms, 6 k-points) to 77 s (72 atoms, 3 k-points) on 16 vCPUs (AMD EPYC), summing to 5.0 min.", "Together these used 16 vCPU-hours.", "These runs were for 5 cuts of its faces together."]}}